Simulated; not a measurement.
{"formula": "CoGa2Se4", "space_group": "I-4", "property": "surface energy and band edges", "of": {"face": "(1 0 1)", "terminations": ["Se, with Co at 0.64 Å beneath it as cut", "Se, with Ga at 0.65 Å beneath it as cut"]}, "method": {"name": "r²SCAN on a slab", "program": "dft"}, "notes": ["The cut breaks 3.0 Co–Se (2.42 Å) and 3.0 Ga–Se (2.43 Å) bonds per nm², for the two new faces together.", "The slab's two sides differ, so its energy and stress are their means, and any pair of numbers is in the order of the terminations.", "The slab is bare and stoichiometric. A learned potential (PET-OMat) chose its cut.", "The remaining notes are on the crystal's structure and ground state.", "r²SCAN can choose the wrong magnetic order, or give one to a crystal that really has none."], "caution": "Some of these results are doubtful; see the notes after them.", "structure": {"cell": {"a": 5.534, "c": 10.927}, "sites": [["Co", "2a", 0, 0, 0], ["Ga", "2b", 0, 0, 0.5], ["Ga", "2c", 0, 0.5, 0.25], ["Se", "8g", 0.2387, 0.2596, 0.8698]], "relaxed_in": "r²SCAN", "starting_structure": "a calculated one from the Alexandria database", "slab": {"atoms": 42, "thickness_A": 29.6, "surface_cell": {"a": 5.53, "b": 6.72, "gamma": 114.3}}}, "values": {"mean_surface_energy_J_per_m2": null, "ionisation_energy_eV": null, "electron_affinity_eV": null}, "ground_state": {"method": "r²SCAN", "program": "dft", "energy_above_hull_meV_per_atom": 0, "magnetic_order": "antiferromagnetic"}, "notes_on_the_results": {"notes": ["As cut, the slab has an electric field inside, from a polar cut or from charge that passes between its sides, and it wasn't relaxed. Another termination of this face needn't have one. Such a field tilts a slab's levels, and makes its energy depend on its thickness. So its figures are unreliable, and none is given as a value.", "The remaining notes are on the crystal's structure and ground state.", "Without a U, the gap in r²SCAN of a compound with moments on an open d shell can be several times too narrow."], "on_the_method": {"known_error": "None applies, since it gives no value."}}, "run_times": {"this_property": ["The learned potential PET-OMat, first guess at the structure, which DFT may not use (14 atoms): 9 s on 4 vCPUs (Intel Xeon).", "The learned potential PET-OMat, screening and relaxations of candidate slabs, 6 runs: from 59 s (at most 96 atoms, 1 face) to 6.9 min (at most 96 atoms, 13 faces) on 16 vCPUs, summing to 14 min.", "r²SCAN single point, 22 runs (spin-polarised): from 9 s (14 atoms, 32 k-points) to 15 min (42 atoms, 60 k-points, cell with vacuum) on 16 vCPUs, summing to 91 min.", "r²SCAN relaxation in a fixed cell, 2 runs (4 k-points, spin-polarised, cell with vacuum): 3.0 min (56 atoms, 6 steps) and 3.3 min (84 atoms, 7 steps) on 16 vCPUs (AMD EPYC).", "r²SCAN single point with band energies (84 atoms, 9 k-points, bands at 14 k-points, spin-polarised, cell with vacuum): 7.8 min on 16 vCPUs (AMD EPYC).", "r²SCAN single point with band energies (14 atoms, 24 k-points, bands at 1 k-point, spin-polarised): 36 s on 4 vCPUs (Intel Xeon).", "HSE06 single point with band energies (14 atoms, 24 k-points, bands at 5 k-points, spin-polarised): 98 s on 16 vCPUs (AMD EPYC).", "HSE06 single point (56 atoms, 4 k-points, spin-polarised, cell with vacuum): 13 min on 16 vCPUs (AMD EPYC).", "Together these used 36 vCPU-hours.", "These runs were for 6 cuts of its faces together."]}}